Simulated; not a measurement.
{"formula": "Rb3BiS3", "space_group": "P2_13", "property": "relaxed structure and formation energy", "method": {"name": "r²SCAN+rVV10", "program": "dft"}, "notes": ["A learned potential took the relaxation's first steps, and DFT finished it. No distortion of lower symmetry was looked for, except any that an order of spins or orbitals brings, so the crystal may be unstable against one.", "The values with spin–orbit coupling rest on a further run, with no atom moved. All the others leave it out. In our tests on four compounds of Pb, formation energies lay 0.12 eV per atom below measured enthalpies on average without the coupling, and 0.03 below with it.", "The hull is built from a list of measured and predicted phases of these elements, in the same method. Most of those were relaxed by a learned potential and then loosely by DFT, which in a few left the potential's cell as it was.", "Without spin–orbit coupling, which lowers free atoms of Tl, Pb, Bi and Po, the cohesive energy is too high.", "A label such as Rb1 counts that element's sites, in the structure's order.", "The formation energy is relative to bcc Rb, rhombohedral Bi and orthorhombic S₈.", "Without spin–orbit coupling, the gap in r²SCAN+rVV10 of a compound of Pb, Bi or Po can be far wider than the real one, as it is in PbTe and Bi₂Te₃.", "With spin–orbit coupling a gap in r²SCAN+rVV10 is usually too narrow, so it needn't be nearer the real one than the gap without."], "structure": {"cell": {"a": 9.761}, "sites": [["Rb", "4a", 0.0681, 0.0681, 0.0681], ["Rb", "4a", 0.3116, 0.3116, 0.3116], ["Rb", "4a", 0.8213, 0.8213, 0.8213], ["Bi", "4a", 0.5341, 0.5341, 0.5341], ["S", "12b", 0.0025, 0.2141, 0.3933]], "relaxed_in": "r²SCAN+rVV10", "before_relaxation": {"source": "a calculated one from the Open Quantum Materials Database", "space_group": "P2_13", "cell": {"a": 9.962}, "sites": [["Rb", "4a", 0.069, 0.069, 0.069], ["Rb", "4a", 0.3096, 0.3096, 0.3096], ["Rb", "4a", 0.8183, 0.8183, 0.8183], ["Bi", "4a", 0.53, 0.53, 0.53], ["S", "12b", 0.003, 0.214, 0.3957]]}}, "values": {"formation_energy_eV_per_atom": -1.137, "energy_above_hull_meV_per_atom": 0, "cohesive_energy_eV_per_atom": 3.18, "band_gap_eV": 2.85, "gap_is_direct": true, "least_direct_gap_eV": 2.85, "density_g_per_cm3": 4.01, "volume_Å3_per_atom": 33.22, "magnetic_order": "none", "formation_energy_with_spin_orbit_eV_per_atom": -1.105, "band_gap_with_spin_orbit_eV": 2.55, "least_direct_gap_with_spin_orbit_eV": 2.55, "dimensions_of_bonding": 3, "is_polar": false, "nearest_neighbours_Å": {"Bi–S": 2.54, "Rb–S": 3.26}, "neighbours": {"Rb1": "6 S at 3.54 Å [RbS₆ octahedron, angles 83 to 105°]", "Rb2": "6 S (3 at 3.26 and 3 at 3.44 Å) [RbS₆ octahedron, angles 69 to 106°]", "Rb3": "6 S (3 at 3.26 and 3 at 3.44 Å)", "Bi": "3 S at 2.54 Å [BiS₃ trigonal pyramid]", "S": "1 Bi at 2.54 Å and 6 Rb (2 at 3.26, 2 at 3.44 and 2 at 3.54 Å)"}, "shortest_distances_of_other_pairs_Å": {"Rb–Bi": 3.76, "Rb–Rb": 3.81}, "lowest_mixture_of_other_formulas": [{"formula": "RbBiS2", "space_group": "R-3m", "share_of_atoms": 0.571, "formation_energy_eV_per_atom": -0.934, "structure_is_from": "the Materials Project"}, {"formula": "Rb2S", "space_group": "Fm-3m", "share_of_atoms": 0.429, "formation_energy_eV_per_atom": -1.227, "structure_is_from": "the Materials Project"}], "energy_above_that_mixture_meV_per_atom": -78}, "notes_on_the_results": {"notes": ["Another structure of this formula, one built by analogy in space group R3c, lies 2 meV per atom above the crystal, which counts as a tie, and its volume is about 5% smaller.", "The relaxed crystal is itself among the listed phases, one built by analogy with a form of Rb₃SbS₃.", "No moments survive from a start with parallel spins.", "The band gap is direct, at a point near k = (0.38, 0, 0). Here k is in the reciprocal axes of the conventional cell."], "on_the_method": {"known_error": "On compounds with a large volume per atom in our tests, it missed measured formation enthalpies by 0.06 eV per atom and volumes by 1.7% on average. Its competing phases and elements may have used any of our builds. Put on one zero, their energies agreed within 0.13 meV per atom in nine of ten, but about one magnetic run in fifty ended in another state."}}, "run_times": {"relaxation_and_ground_state": ["The learned potential PET-MAD, first guess at the structure, which DFT may not use (28 atoms): 16 s on 4 vCPUs (AMD EPYC).", "r²SCAN+rVV10 single point, 2 runs (28 atoms): 16 s (54 k-points) and 18 s (3×3×3 k-mesh, spin-polarised) on 16 vCPUs (Intel Xeon).", "r²SCAN+rVV10 single point (28 atoms, 2×2×2 k-mesh): 19 s on 4 vCPUs (Intel Xeon).", "r²SCAN+rVV10 relaxation (28 atoms, 3×3×3 k-mesh, 6 steps): 22 s on 16 vCPUs (Intel Xeon).", "r²SCAN+rVV10 single point with band energies, 3 runs (28 atoms, 3×3×3 k-mesh): from 10 s (bands at 14 k-points) to 29 s (bands at 19 k-points) on 16 vCPUs, summing to 50 s.", "r²SCAN+rVV10+SOC single point with band energies, 3 runs (28 atoms, 2×2×2 k-mesh): from 40 s (bands at 8 k-points) to 75 s (with a search for the band edges over many further k-points) on 16 vCPUs (Intel Xeon), summing to 2.8 min.", "Together these used 76 vCPU-minutes."]}}